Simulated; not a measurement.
{"formula": "CaB8O11(OH)4", "space_group": "P2_1", "property": "Bader charges", "method": {"name": "r²SCAN, with Bader's analysis of the density", "program": "our DFT code", "known_error": "In our tests on over 100 crystals, our DFT code's and VASP's mean charges of an element differed by 0.01 e in the median, and by about 0.3 e at most, in perchlorates, where our DFT code's match a calculation with all the electrons."}, "notes": ["Sites are numbered by element in the order of the structure's list, and are given only where an element's atoms differ by 0.05 e or more.", "A Bader charge is not an oxidation state: in a salt it's usually smaller, and in an alloy it also counts how the atoms share the space.", "Our own script averages the atoms' charges, and gives any maximum of the density on a bond between two like atoms of a non-metal or metalloid to those atoms.", "The remaining notes are on the crystal's structure and ground state.", "The gap in r²SCAN is typically 20 to 30% too narrow, by our tests."], "values": {"mean_charges_e": {"Ca": 1.72, "H": 0.65, "B": 2.44, "O": -1.59}, "charges_of_unlike_sites_e": {"O1": -1.63, "O2": -1.63, "O3": -1.64, "O4": -1.63, "O5": -1.63, "O6": -1.64, "O7": -1.63, "O8": -1.46, "O9": -1.61, "O10": -1.61, "O11": -1.62, "O12": -1.64, "O13": -1.48, "O14": -1.49, "O15": -1.45}, "mean_basin_volumes_Å3": {"Ca": 12.8, "H": 1.6, "B": 1.4, "O": 15.8}}, "structure": {"cell": {"a": 7.446, "b": 8.321, "c": 9.778, "beta": 108.06}, "sites": [["Ca", "2a", 0.0987, 0.0011, 0.2777], ["H", "2a", 0.3272, 0.5241, 0.906], ["H", "2a", 0.373, 0.5293, 0.1782], ["H", "2a", 0.3645, 0.05, 0.5692], ["H", "2a", 0.3643, 0.0136, 0.1026], ["B", "2a", 0.013, 0.3329, 0.4869], ["B", "2a", 0.0375, 0.3428, 0.0193], ["B", "2a", 0.0816, 0.0925, 0.9029], ["B", "2a", 0.0872, 0.0922, 0.6428], ["B", "2a", 0.1267, 0.3785, 0.2822], ["B", "2a", 0.3848, 0.0825, 0.8492], ["B", "2a", 0.4053, 0.4802, 0.7308], ["B", "2a", 0.4159, 0.4716, 0.48], ["O", "2a", -0.0003, 0.2479, 0.6024], ["O", "2a", 0.0162, 0.2567, 0.8971], ["O", "2a", 0.0103, 0.0193, 0.7549], ["O", "2a", 0.0195, 0.9992, 0.0044], ["O", "2a", 0.0531, 0.9866, 0.5204], ["O", "2a", 0.0752, 0.2705, 0.3804], ["O", "2a", 0.1096, 0.2828, 0.1547], ["O", "2a", 0.2746, 0.5097, 0.8017], ["O", "2a", 0.2892, 0.0858, 0.9473], ["O", "2a", 0.2938, 0.106, 0.7069], ["O", "2a", 0.3175, 0.443, 0.3399], ["O", "2a", 0.3328, 0.4523, 0.5862], ["O", "2a", 0.4008, 0.0239, 0.4827], ["O", "2a", 0.4039, 0.9769, 0.2048], ["O", "2a", 0.4248, 0.5527, 0.1001]], "relaxed_in": "r²SCAN", "starting_structure": "a measured one from the Crystallography Open Database"}, "ground_state": {"method": "r²SCAN", "program": "our DFT code", "energy_above_hull_meV_per_atom": 0, "magnetic_order": "none"}, "notes_on_the_results": {"notes": ["The basins leave out 7% of the cell, where the density is under 0.001 electrons per bohr³."]}, "run_times": {"this_property": ["Our DFT code, r²SCAN single point with Bader charges (56 atoms, 72 k-points): 75 s on 16 vCPUs (AMD EPYC)."]}}